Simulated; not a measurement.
{"series": "Rh in the voids of amorphous equal alloys of Zr", "what_changes": "the other metal", "about": "These values are gathered from the members' own records, and the series may have further members that aren't given here. A pair of members is compared in the methods that have both. The methods disagree on it if two put it in opposite orders, each by more than any stated margin, and it's otherwise too close to tell if one is within that margin. Signs are counted likewise. A percentage is null where the mean size is within the margin. Agreement between methods doesn't show that they're right.", "quantities": [{"quantity": "the mean solution energy of an extra atom that was put into a void, against its element, in eV", "methods_and_checks": ["Plane-wave PAW DFT, on paths that a learned potential proposed, in cells of 100 to 120 atoms that learned potentials quenched. The other methods are single points on them, and PBEsol's and RPBE's are scaled to their own volumes. This missed its check. In 16 scored cases in glasses of metals alone, the main method's mean barrier was on average 48% from the measured activation energy of diffusion (Hahn et al., 1987; Dörner and Mehrer, 1991; Sharma et al., 1994; Faupel et al., 2003; Rigoni et al., 2024), and too low in all, where our mark was 20%. So these single hops' barriers and rates shouldn't be taken for those of long-range diffusion. Changes between guests in one glass were off by a mean of 0.18 eV, or 65% of their measured size, and 8 of the 8 over 0.3 eV had the right sign. Ag's mean barrier in CuZr was 32% over a doubtful measurement that we had set aside beforehand. No solution energy was checked. Sites differ, so in nitrides and carbides a case's mean solution energy has a standard error of about 0.24 eV (34% of its typical size), and its mean barrier one of 0.23 eV (18%). In other hosts those are 0.16 eV (26%) and 0.18 eV (16%)."], "members": [{"member": "amorphous Co₅₀Zr₅₀"}, {"member": "amorphous Ni₅₀Zr₅₀", "note": "In 3 of 6 places it took a host atom's site.", "PBEsol": -0.99, "RPBE": -1.03}, {"member": "amorphous Cu₅₀Zr₅₀", "note": "In 1 of 6 places it took a host atom's site. Its record has doubts on 2 of 6 places.", "r²SCAN": -1.19, "PBEsol": -1.04, "RPBE": -1.09}, {"member": "amorphous Ru₅₀Zr₅₀", "note": "In 2 of 6 places it took a host atom's site.", "r²SCAN": -0.73, "PBEsol": -0.75, "RPBE": -0.72}]}, {"quantity": "the mean barrier of the lowest single hop that was found from where it came to rest, in eV", "methods_and_checks": ["Plane-wave PAW DFT, on paths that a learned potential proposed, in cells of 100 to 120 atoms that learned potentials quenched. The other methods are single points on them, and PBEsol's and RPBE's are scaled to their own volumes. This missed its check. In 16 scored cases in glasses of metals alone, the main method's mean barrier was on average 48% from the measured activation energy of diffusion (Hahn et al., 1987; Dörner and Mehrer, 1991; Sharma et al., 1994; Faupel et al., 2003; Rigoni et al., 2024), and too low in all, where our mark was 20%. So these single hops' barriers and rates shouldn't be taken for those of long-range diffusion. Changes between guests in one glass were off by a mean of 0.18 eV, or 65% of their measured size, and 8 of the 8 over 0.3 eV had the right sign. Ag's mean barrier in CuZr was 32% over a doubtful measurement that we had set aside beforehand. No solution energy was checked. Sites differ, so in nitrides and carbides a case's mean solution energy has a standard error of about 0.24 eV (34% of its typical size), and its mean barrier one of 0.23 eV (18%). In other hosts those are 0.16 eV (26%) and 0.18 eV (16%)."], "members": [{"member": "amorphous Co₅₀Zr₅₀"}, {"member": "amorphous Ni₅₀Zr₅₀", "note": "In 3 of 6 places it took a host atom's site.", "r²SCAN": 0.86, "PBEsol": 0.89, "RPBE": 0.79}, {"member": "amorphous Cu₅₀Zr₅₀", "note": "In 1 of 6 places it took a host atom's site. Its record has doubts on 2 of 6 places.", "r²SCAN": 0.79, "PBEsol": 0.8, "RPBE": 0.71}, {"member": "amorphous Ru₅₀Zr₅₀", "note": "In 2 of 6 places it took a host atom's site.", "r²SCAN": 0.91, "PBEsol": 0.95, "RPBE": 0.85}]}, {"quantity": "the mean energy at that hop's top, against the guest's element, in eV", "methods_and_checks": ["Plane-wave PAW DFT, on paths that a learned potential proposed, in cells of 100 to 120 atoms that learned potentials quenched. The other methods are single points on them, and PBEsol's and RPBE's are scaled to their own volumes. This missed its check. In 16 scored cases in glasses of metals alone, the main method's mean barrier was on average 48% from the measured activation energy of diffusion (Hahn et al., 1987; Dörner and Mehrer, 1991; Sharma et al., 1994; Faupel et al., 2003; Rigoni et al., 2024), and too low in all, where our mark was 20%. So these single hops' barriers and rates shouldn't be taken for those of long-range diffusion. Changes between guests in one glass were off by a mean of 0.18 eV, or 65% of their measured size, and 8 of the 8 over 0.3 eV had the right sign. Ag's mean barrier in CuZr was 32% over a doubtful measurement that we had set aside beforehand. No solution energy was checked. Sites differ, so in nitrides and carbides a case's mean solution energy has a standard error of about 0.24 eV (34% of its typical size), and its mean barrier one of 0.23 eV (18%). In other hosts those are 0.16 eV (26%) and 0.18 eV (16%)."], "members": [{"member": "amorphous Co₅₀Zr₅₀"}, {"member": "amorphous Ni₅₀Zr₅₀", "note": "In 3 of 6 places it took a host atom's site.", "r²SCAN": -0.27, "PBEsol": -0.1, "RPBE": -0.24}, {"member": "amorphous Cu₅₀Zr₅₀", "note": "In 1 of 6 places it took a host atom's site. Its record has doubts on 2 of 6 places.", "r²SCAN": -0.4, "PBEsol": -0.24, "RPBE": -0.38}, {"member": "amorphous Ru₅₀Zr₅₀", "note": "In 2 of 6 places it took a host atom's site.", "r²SCAN": 0.18, "PBEsol": 0.2, "RPBE": 0.12}]}]}